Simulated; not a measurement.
{"formula": "KPtIO6", "space_group": "P312", "property": "relaxed structure and formation energy", "method": {"name": "r²SCAN", "program": "dft", "known_error": "On oxides and halides in our tests, it missed measured formation enthalpies by 0.07 eV per atom and volumes by 1% on average. Its competing phases and elements may have used any of our builds. Put on one zero, their energies agreed within 0.13 meV per atom in nine of ten, but about one magnetic run in fifty ended in another state."}, "notes": ["A learned potential took the relaxation's first steps, and DFT finished it. No distortion of lower symmetry was looked for, except any that an order of spins or orbitals brings, so the crystal may be unstable against one.", "The values with spin–orbit coupling rest on a further run, with no atom moved. All the others leave it out.", "The hull is built from a list of measured and predicted phases of these elements, in the same method. Most of those were relaxed by a learned potential and then loosely by DFT, which in a few left the potential's cell as it was.", "In our tests the cohesive energies of 22 transition metals missed by 0.4 eV per atom on average, and a compound carries its elements' errors in proportion.", "The formation energy is relative to bcc K, fcc Pt, solid I₂ and O₂ molecules.", "Our list of phases has no other structure of this formula, so none was compared.", "In our tests on compounds of Rh, Ir, Pd, Pt or Au with oxygen or a halogen, the gap in r²SCAN was typically 30 to 50% narrower than HSE06's, which may itself be too wide.", "With spin–orbit coupling a gap in r²SCAN is usually too narrow, so it needn't be nearer the real one than the gap without."], "structure": {"cell": {"a": 5.184, "c": 6.02}, "sites": [["K", "1a", 0, 0, 0], ["Pt", "1d", "1/3", "2/3", 0.5], ["I", "1f", "2/3", "1/3", 0.5], ["O", "6l", 0.3753, 0.0146, 0.6772]], "relaxed_in": "r²SCAN", "before_relaxation": {"source": "a calculated one, made by putting other elements into a structure from the Materials Project or the Crystallography Open Database and relaxing it with the learned potential PET-OMat", "space_group": "P312", "cell": {"a": 5.252, "c": 6.091}, "sites": [["K", "1a", 0, 0, 0], ["Pt", "1d", "1/3", "2/3", 0.5], ["I", "1f", "2/3", "1/3", 0.5], ["O", "6l", 0.376, 0.0118, 0.6782]]}}, "values": {"formation_energy_eV_per_atom": -0.78, "energy_above_hull_meV_per_atom": 0, "cohesive_energy_eV_per_atom": 3.54, "band_gap_eV": 2.6, "gap_is_direct": false, "least_direct_gap_eV": 2.64, "density_g_per_cm3": 5.42, "volume_Å3_per_atom": 15.56, "magnetic_order": "none", "formation_energy_with_spin_orbit_eV_per_atom": -0.782, "band_gap_with_spin_orbit_eV": 2.42, "least_direct_gap_with_spin_orbit_eV": 2.42, "dimensions_of_bonding": 3, "is_polar": false, "nearest_neighbours_Å": {"I–O": 1.91, "Pt–O": 2.01, "K–O": 2.72}, "neighbours": {"K": "6 O at 2.72 Å", "Pt": "6 O at 2.01 Å [PtO₆ octahedron, angles 78 to 94°]", "I": "6 O at 1.91 Å [IO₆ octahedron, angles 83 to 94°]", "O": "1 I at 1.91 Å, 1 Pt at 2.01 Å (I–O–Pt 99°) and 1 K at 2.72 Å"}, "lowest_mixture_of_other_formulas": [{"formula": "KIO3", "space_group": "R3", "share_of_atoms": 0.556, "formation_energy_eV_per_atom": -0.994, "structure_is_from": "the Materials Project"}, {"formula": "PtO2", "space_group": "Pnnm", "share_of_atoms": 0.333, "formation_energy_eV_per_atom": -0.625, "structure_is_from": "the Materials Project"}, {"formula": "O2", "space_group": "C2/m", "share_of_atoms": 0.111, "formation_energy_eV_per_atom": -0.028, "structure_is_from": "the Materials Project"}], "energy_above_that_mixture_meV_per_atom": -16}, "notes_on_the_results": {"notes": ["Through its 6 O, Pt shares edges with 3 I. Through its 6 O, I shares edges with 3 Pt. That count leaves out K.", "The relaxed crystal is itself among the listed phases, one from OQMD.", "No moments survive from a start with parallel spins.", "The band gap is indirect, from M to a point near k = (0.67, −0.33, 0.19). The least direct gap lies at a point near k = (0.66, −0.32, 0.02). Here k is in the reciprocal axes of the conventional cell."]}, "run_times": {"relaxation_and_ground_state": ["r²SCAN single point, 3 runs (9 atoms): from 8 s (4×4×4 k-mesh) to 15 s (81 k-points, spin-polarised) on 4 vCPUs (Intel Xeon), summing to 37 s.", "r²SCAN relaxation (9 atoms, 81 k-points, 6 steps): 14 s on 4 vCPUs (Intel Xeon).", "r²SCAN single point with band energies, 3 runs (9 atoms, 81 k-points): from 14 s (bands at 42 k-points) to 16 s (bands at 68 k-points) on 4 vCPUs (Intel Xeon), summing to 45 s.", "r²SCAN+SOC single point with band energies (9 atoms, 4×4×4 k-mesh, bands at 12 k-points): 21 s on 4 vCPUs (Intel Xeon).", "r²SCAN+SOC single point with band energies (9 atoms, 4×4×4 k-mesh, with a search for the band edges over many further k-points): 16 s on 16 vCPUs (Intel Xeon).", "Together these used 12 vCPU-minutes."]}}